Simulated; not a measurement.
{"formula": "Ti2CoIr2AuAl2", "space_group": "P-4m2", "property": "plasma frequency and Fermi velocity", "method": {"name": "r²SCAN", "program": "The DFT code and BoltzTraP2 26.3.1", "known_error": "In our tests on 28 metals, its plasma frequencies missed the measured ones by 13% in the median and were mostly too high, most of all in the magnets Fe and FeSn, at 1.7 and 2.6 times the measured."}, "notes": ["BoltzTraP2 interpolated the bands from 168 irreducible k-points. The sums over the Fermi surface are at 300 K, without spin–orbit coupling. The plasma frequency is Drude's, unscreened. All electrons are taken to have one mean free path λ, which isn't calculated. Correlations that make electrons heavier are left out.", "These are the figures of the magnetic order that is given, and can change much with that order.", "The remaining notes are on the crystal's structure and ground state.", "r²SCAN puts the magnetic metals Cr, Fe and Co too low in energy beside many of their compounds, so one that has been made can seem unstable, most of all where that element is among its competing phases.", "r²SCAN can give a metal moments that are too large, or that the real one lacks, and can choose the wrong order."], "caution": "The crystal's structure or ground state is in some doubt; see the notes after the results.", "values": {"plasma_frequency_eV": 3.42, "rms_fermi_velocity_1e5_m_per_s": 3.51, "resistivity_times_mean_free_path_1e-16_ohm_m2": 15.4, "lowest_plasma_frequency_eV": 3.34, "highest_plasma_frequency_eV": 3.59, "resistivity_times_mean_free_path_along_best_axis_1e-16_ohm_m2": 14.1, "resistivity_times_mean_free_path_along_worst_axis_1e-16_ohm_m2": 16.2, "spin_polarisation_of_current_percent": 8}, "structure": {"cell": {"a": 4.281, "c": 6.304}, "sites": [["Ti", "2g", 0, 0.5, 0.2354], ["Co", "1a", 0, 0, 0], ["Ir", "1b", 0.5, 0.5, 0], ["Ir", "1d", 0, 0, 0.5], ["Au", "1c", 0.5, 0.5, 0.5], ["Al", "2g", 0, 0.5, 0.7607]], "relaxed_in": "r²SCAN", "starting_structure": "a calculated one from the Open Quantum Materials Database"}, "ground_state": {"method": "r²SCAN", "program": "dft", "energy_above_hull_meV_per_atom": 89, "magnetic_order": "ferromagnetic", "kind_of_order_is_decided_in_this_method": false}, "notes_on_the_results": {"notes": ["The plasma frequency is 3.34 eV in the ab plane and 3.59 along c, with a root mean square of 3.42.", "The resistivity times λ is 16.2 × 10⁻¹⁶ Ω m² in the ab plane and 14.1 along c, with a harmonic mean of 15.4.", "The mean plasma frequency is 2.52 eV for the majority spin and 2.32 eV for the minority spin, which add in squares. In these sums the two spins have 0.37 and 0.16 states per eV and atom, with root-mean-square velocities of 3.09 and 4.31 × 10⁵ m/s. With one relaxation time, the current's spin polarisation is 8%, in favour of the majority spin.", "The remaining notes are on the crystal's structure and ground state.", "The magnetic order is undecided, since the lowest states are too close to rank with confidence."]}, "run_times": {"this_property": ["r²SCAN single point with band energies, 3 runs (8 atoms, 720 k-points, spin-polarised): from 15 s (bands at 75 k-points) to 36 s (bands at 320 k-points) on 16 vCPUs (Intel Xeon), summing to 82 s.", "BoltzTraP2, band interpolation and Boltzmann transport, 2 runs (8 atoms, 11 bands): 6 s (75 irreducible k-points) and 6 s (168 irreducible k-points) on 4 vCPUs (AMD EPYC).", "Together these used 23 vCPU-minutes."]}}